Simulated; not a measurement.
{"formula": "WO3", "space_group": "Pbcn", "property": "point defect", "of": {"defect": "W vacancy"}, "method": {"name": "r²SCAN supercell at one k-point, searched from several starting structures in PBEsol, relaxed in VASP, given its energies by single points in our DFT code, corrected for its size, and set against HSE06's band edges", "program": "VASP 6.6.1 for the supercells' structures, with our DFT code for their energies, our DFT code for the band edges and the permittivity, and pydefect 0.10.1 for the correction", "known_error": "This sort of defect wasn't checked systematically, but donors' levels deeper than 0.1 eV were 0.4 eV from measured ones on average, and anion vacancies' 0.6 eV; formation energies were 0.5 eV off for Schottky and Frenkel pairs, nearly all in halides, and a like calculation of neutral oxygen vacancies was 0.8 eV off. All those tests but the oxygen vacancies' had VASP's energies for the supercells, and not our DFT code's. The cells weren't relaxed again in our DFT code, which would usually change the energies only slightly. A capture's relaxation and emission peak are more sensitive to that."}, "notes": ["Charges from +2 to −6 were calculated, in a supercell of 64 atoms whose images lie 10.5 Å apart. There, at one mean-value k-point, away from Γ, VASP relaxed 83 defect structures with PBEsol, and then, with r²SCAN, the best at each charge that the defect held. A relaxation stops, often at its first step in the second functional, once it is predicted to gain under 4 meV more in the first or 8 meV in the second, and that gain is counted. One that runs out of steps may have up to 50 meV left. The size correction (after Kumagai and Oba) uses a static permittivity of 11 to over 200 by axis.", "O₂ is taken as no richer than at 1000 K and 1 bar, and all else is at 0 K.", "The remaining notes are on the crystal's structure and ground state.", "A measured crystal that otherwise matches it is reported with a distortion to a lower symmetry, which the calculated one lacks.", "The gap in r²SCAN is typically 20 to 30% too narrow, by our tests."], "caution": "Some of these results are doubtful; see the notes after them.", "values": {"host_band_gap_eV": 2.88, "stable_charges": [2, 1, -1, -2, -6], "further_charges_may_be_stable": true, "transition_levels": [{"charges": "+2/+1", "above_valence_band_eV": null, "below_conduction_band_eV": null}, {"charges": "+1/-1", "above_valence_band_eV": 1.59, "below_conduction_band_eV": 1.29}, {"charges": "-1/-2", "above_valence_band_eV": null, "below_conduction_band_eV": null}, {"charges": "-2/-6", "above_valence_band_eV": null, "below_conduction_band_eV": null}], "formation_energy_with_fermi_level_at_valence_band_top_eV": {"+2": 4.7, "+1": 6.2, "0": 7.79, "-1": 9.37, "-2": 11.21, "-3": null, "-6": null}, "formation_energy_with_fermi_level_in_mid_gap_eV": 7.58, "growth_for_these_energies": {"favours_the_defect": "most", "chemical_potentials_from_elements_at_0_K_eV": {"W": -5.95}, "in_equilibrium_with": ["O₂ gas at 1000 K and 1 bar"]}, "opposite_growth": {"chemical_potentials_from_elements_at_0_K_eV": {"W": -2.39}, "in_equilibrium_with": ["solid W₉O₂₆ (structure by analogy)"], "adds_to_formation_energy_eV": 3.56}, "unpaired_electrons": {"+2": 0, "+1": 1, "-1": 1, "-2": 2, "-6": 0}, "capture_of_a_carrier": {"charge_before": 1, "captures": "hole", "zero_phonon_line_eV": 1.5, "relaxation_energy_eV": null, "mean_phonon_energy_meV": null, "huang_rhys_factor": null, "classical_barrier_to_nonradiative_capture_eV": null, "emission_peak_if_radiative_eV": null, "emission_width_at_300_K_eV": null}}, "structure": {"cell": {"a": 7.338, "b": 7.769, "c": 7.58}, "sites": [["W", "8d", 0.2482, 0.2181, 0.0279], ["O", "8d", 0.0004, 0.2206, 0.9655], ["O", "8d", 0.2144, 0.2424, 0.2594], ["O", "8d", 0.2181, 0.4948, 0.0122]], "relaxed_in": "r²SCAN", "starting_structure": "a calculated one from the Materials Project"}, "ground_state": {"method": "r²SCAN", "program": "our DFT code", "energy_above_hull_meV_per_atom": 0, "magnetic_order": "none"}, "notes_on_the_results": {"notes": ["Aligned by the mean electrostatic potential, HSE06's valence-band top lies 0.68 eV below r²SCAN's, and its conduction-band bottom 0.30 eV above r²SCAN's, whose gap is 1.90 eV with the supercell's settings. These values leave out spin–orbit coupling, which narrows the ground state's gap by 0.07 eV. Unless it is said below, a deep level stays put while those edges move, so its depth changes by that edge's shift.", "The formation energies and levels are from single points in our DFT code with r²SCAN, at the same k-point, on the structures that VASP relaxed: the perfect cell's and the defect's at charges of +2, +1, 0, −1, −2, −3, −4, −5 and −6. The elements' energies are our DFT code's too, as the chemical potentials are. The structures, the spins, the orbitals that decide which states count and the relaxation that follows a capture are VASP's. So are r²SCAN's own gap and band edges above, and the energy by which the perfect crystal traps a carrier, which therefore compares only roughly with the energies here.", "The level (+1/−1) takes more than one electron at once, but there the charge 0 lies 0.01 eV higher, so near that a negative U isn't shown.", "At a charge of −6, its 5 nearest O (at first 1.76 to 2.08 Å away) move about 0.2 Å outwards. At a charge of −2, with two unpaired electrons and 95% of the atoms' spin on two O, one O atom nearby moves 1.1 Å, and then has 1 O at 1.20 Å. At a charge of −1, with one unpaired electron and 92% of the atoms' spin on three O, one O atom nearby moves 1.8 Å, and then has 2 O at 1.35 Å. At a charge of +1, with one unpaired electron and 87% of the atoms' spin on three O, one O atom nearby moves 2.1 Å, into the empty site, and then has 2 O at 1.30 to 1.57 Å, while one other O atom moves 1.5 Å, and 4 atoms have between them formed 3 O–O bonds of 1.30 to 1.57 Å. At a charge of +2, one O atom nearby moves 2.0 Å, into the empty site, and then has 1 O at 1.24 Å, while one other O atom moves 1.5 Å, and 4 atoms have between them formed 2 O–O bonds of 1.24 Å.", "At a charge of 0 it or the atoms near it can rearrange, but the best such structure that was found misses being stable by 0.01 eV where it comes nearest: one O atom nearby moves 1.4 Å, and then has 2 O at 1.25 to 1.33 Å, while one other O atom moves 1.3 Å towards the site.", "At a charge of +1 the defect can capture a hole from the valence-band top, which frees 1.50 eV. The energy that the atoms then give to phonons is uncertain, since before they move the captured carrier may lie partly in a band, so it isn't given, and nor is what follows from it. Any error in HSE06's gap passes into these energies. The hole is taken from its band's edge, though by this method it first traps itself in this crystal, by 0.33 eV, which would lower the zero-phonon line by as much.", "At a charge of +2 at least one starting structure didn't settle, or rearranged the whole cell, and is left out. At a charge of −4 or above, the vacancy's holes can bond the anions around it in many ways. So further starting structures brought those anions together, or moved one towards the empty site. The most promising new structures, if any, were also relaxed in r²SCAN, and count where it finds them clearly lower. A still lower one isn't ruled out. At a charge of −6 the correction for the cell's size is 1.5 eV. It takes the charge as a point, and hasn't been tested here at so high a charge, so what rests on that state is less sure than usual.", "The size correction reaches 1.5 eV, so the energy at a charge of −6 is less sure. Each charge's spin was chosen at a k-point that splits degenerate levels, and in PBEsol unless another came close there, so a higher one may be the true one. Only the nearest neighbours are listed, so longer bonds may be left out. In such a compound of W, HSE06's gap may be too wide as well as too narrow, and the levels' depths err with it. The edges' error also passes into the formation energies of charged states, and of those with a shallow or localised carrier.", "At one or more charges, the potentials at the distant atoms, on which the correction for the supercell's size is aligned, disagree among themselves. So that correction is unusually uncertain there, and the values that it's likeliest to spoil aren't given."]}, "run_times": {"this_property": ["Our DFT code, HSE06 single point (32 atoms, 3×3×3 k-mesh): 70 s on 16 vCPUs (AMD EPYC).", "Our DFT code, r²SCAN single point with band energies (32 atoms, 54 k-points, bands at 4 k-points): 9 s on 16 vCPUs (AMD EPYC).", "Our DFT code, r²SCAN DFPT Γ-point phonons, permittivity and Born charges with their ground state (32 atoms, 36 k-points, further k-points of its own for the field's response): 3.5 min on 16 vCPUs (AMD EPYC).", "Our DFT code, r²SCAN DFPT Γ-point phonons with their ground state (32 atoms, 128 k-points): 3.9 min on 16 vCPUs (AMD EPYC).", "pydefect, finite-size charge corrections, 84 runs: 2 to 6 s each on 4 vCPUs, summing to 4.5 min.", "Our DFT code, r²SCAN single point, 10 runs (1 k-point): from 11 s (63 atoms, charged cell) to 3.1 min (63 atoms, spin-polarised, charged cell) on 4 vCPUs (Intel Xeon), summing to 7.2 min.", "Its runs, timed or not, include those on the perfect crystal, and any on an element, but not those behind its hull of competing phases."]}}